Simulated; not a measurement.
{"formula": "AgTeO4", "space_group": "C2/c", "property": "Bader charges", "method": {"name": "r²SCAN, with Bader's analysis of the density", "program": "our DFT code", "known_error": "In our tests on over 100 crystals, our DFT code's and VASP's mean charges of an element differed by 0.01 e in the median, and by about 0.3 e at most, in perchlorates, where our DFT code's match a calculation with all the electrons."}, "notes": ["Sites are numbered by element in the order of the structure's list, and are given only where an element's atoms differ by 0.05 e or more.", "A Bader charge is not an oxidation state: in a salt it's usually smaller, and in an alloy it also counts how the atoms share the space.", "Our own script averages the atoms' charges, and gives any maximum of the density on a bond between two like atoms of a non-metal or metalloid to those atoms.", "The values leave out spin–orbit coupling.", "The remaining notes are on the crystal's structure and ground state.", "r²SCAN can choose the wrong magnetic order, or give one to a crystal that really has none."], "caution": "The crystal's structure or ground state is in some doubt; see the notes after the results.", "structure": {"cell": {"a": 6.702, "b": 11.4, "c": 4.952, "beta": 124.52}, "sites": [["Ag", "4e", 0, 0.1674, 0.25], ["Te", "4e", 0, 0.5796, 0.25], ["O", "8f", 0.18, 0.3049, 0.7088], ["O", "8f", 0.2029, 0.4555, 0.2202]], "relaxed_in": "r²SCAN", "starting_structure": "a calculated one from the Alexandria database"}, "values": {"mean_charges_e": {"Ag": 1.12, "Te": 3.35, "O": -1.12}, "charges_of_unlike_sites_e": {"O1": -1.06, "O2": -1.17}, "mean_basin_volumes_Å3": {"Ag": 16.2, "Te": 9.0, "O": 13.2}}, "ground_state": {"method": "r²SCAN", "program": "our DFT code", "energy_above_hull_meV_per_atom": 84, "magnetic_order": "antiferromagnetic"}, "notes_on_the_results": {"notes": ["The remaining notes are on the crystal's structure and ground state.", "The crystal lies 84 meV per atom above another structure of this formula, one built by analogy with a form of AgNpO₄, in space group P2_1/c.", "Without a U, the gap in r²SCAN of a compound with moments on an open d shell can be several times too narrow."]}, "run_times": {"this_property": ["Our DFT code, r²SCAN single point with Bader charges (24 atoms, 144 k-points, spin-polarised): 84 s on 16 vCPUs (Intel Xeon)."]}}